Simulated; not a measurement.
{"formula": "Ba(OH)2·H2O", "space_group": "Pmc2_1", "property": "orbital make-up of the electronic states", "method": {"name": "r²SCAN+rVV10, with Löwdin's projections of the states", "program": "our DFT code", "known_error": "In our tests on 61 crystals, our DFT code and VASP agreed within 0.05 eV on a centre and 1 point on a share nine times in ten, but another choice of orbitals often changes a share by 10 to 60% of itself, and typically moves a centre by 0.1 eV, or by 0.3 for an early metal's d and 0.7 for a metal's p."}, "notes": ["Our DFT code projects the states on free atoms' orbitals, made orthogonal by Löwdin's method, and our own script averages over energy, so counts and shares are approximate.", "A shell's centre is the mean energy of the middle 80% of its filled states, over all its element's atoms, and its marks are the means around their 10% and 90% points. Its count includes its share of the bonds, so a formally empty shell has one too.", "What a shell has below the lowest energy that is counted, as in the 2s bands of N, O and F, is left out, so its count can be short.", "Energies are from the valence-band top, and states are counted down to −12 eV, or −17 for Ba 5p. A shell may have gaps between its marks, so its centre is a mean and needn't be a level. Weight in a distant band can pull a mark far out, and the centre too.", "The shares of the highest filled and the lowest empty state are means over any states that are degenerate with them. Those within 0.3 eV can differ, since a flatter band nearby can outweigh that state.", "The empty d shell of Ba is projected on for the shares, and not for the counts.", "The d shell of Ba is wide enough to take in part of the neighbours' states, so its weight in the filled states can be too high.", "These states are calculated without spin–orbit coupling, which would split Ba 5p.", "The remaining notes are on the crystal's structure and ground state.", "The gap in r²SCAN+rVV10 is typically 20 to 30% too narrow, by our tests."], "caution": "Some of these results are doubtful; see the notes after them.", "structure": {"cell": {"a": 3.914, "b": 6.259, "c": 6.77}, "sites": [["Ba", "2a", 0, 0.1503, 0], ["O", "2a", 0, 0.2925, 0.3934], ["O", "2b", 0.5, 0.0613, 0.7176], ["O", "2b", 0.5, 0.4717, 0.0336], ["H", "2b", 0.5, 0.1916, 0.6407], ["H", "2b", 0.5, 0.4843, 0.1759], ["H", "4c", 0.2004, 0.3732, 0.448]], "relaxed_in": "r²SCAN+rVV10", "starting_structure": "a calculated one from the Materials Project"}, "values": {"filled_shells": {"Ba 5p": {"electrons_per_atom": 5.9, "centre_eV": -9.85, "lower_mark_eV": -10.2, "upper_mark_eV": -8.9}, "O 2p": {"electrons_per_atom": 5.2, "centre_eV": -2.13, "lower_mark_eV": -6.0, "upper_mark_eV": -0.3}, "H 1s": {"electrons_per_atom": 0.3, "centre_eV": -5.5, "lower_mark_eV": -7.2, "upper_mark_eV": -3.6}}, "shares_within_0.3_eV_of_the_valence_band_top_percent": {"O 2p": 91, "Ba 5d": 3, "the rest": 5}, "shares_within_0.3_eV_of_the_conduction_band_bottom_percent": {"H 1s": 17, "Ba 5d": 12, "O 2p": 7, "the rest": 63}, "shares_of_the_highest_filled_state_percent": {"O 2p": 91, "the rest": 8}, "shares_of_the_lowest_empty_state_percent": {"H 1s": 16, "Ba 5d": 10, "O 2p": 5, "the rest": 68}}, "ground_state": {"method": "r²SCAN+rVV10", "program": "our DFT code", "energy_above_hull_meV_per_atom": 0, "magnetic_order": "none"}, "notes_on_the_results": {"notes": ["The highest energy at which Ba 5p holds most of the states is −9.37 eV, and the next band begins 1.80 eV above that.", "The rest of the states lies in shells that aren't named, such as most elements' outer s, or in no orbital, as between the atoms. At the conduction-band bottom it is so large that the named shells are a poor description. Most metals' empty p shells aren't projected on, so their neighbours' counts and shares take in part of that weight."]}, "run_times": {"this_property": ["Our DFT code, r²SCAN+rVV10 single point with density of states, 2 runs (16 atoms, 112 k-points, 1,008-point k-mesh for the density of states): 20 to 21 s each on 16 vCPUs (AMD EPYC).", "Of these, the runs added for the analysis of the shells (methods run: r²SCAN+rVV10) used 5.3 vCPU-minutes.", "Of these, the runs added for the analysis of the band edges (methods run: r²SCAN+rVV10) used 5.6 vCPU-minutes.", "A calculation may also rest on runs that weren't added for it."]}}